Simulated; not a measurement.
{"formula": "Ag2In2SnS6", "space_group": "C2/m", "property": "spin–orbit splittings at the band edges", "method": {"name": "r²SCAN with spin–orbit coupling", "program": "dft", "known_error": "In our tests on 11 semiconductors with no atom heavier than tellurium, r²SCAN's split-off energies were typically 5% under the measured ones (in Carrier and Wei, arXiv:cond-mat/0403409), while its gaps are usually too narrow, and its spin splittings have had only one test against measurement (Sakano et al., arXiv:1205.3005)."}, "notes": ["The bands, and so the gap, were made self-consistent with spin–orbit coupling, with no atom moved.", "The crystal has an inversion, which with time reversal keeps every level twofold, so no band's spins are split.", "Coordinates of k are in the reciprocal axes of the conventional cell.", "The remaining notes are on the crystal's structure and ground state.", "r²SCAN puts Cu's and Ag's filled d levels too high, so such a compound's gap is typically 0.6 to 1.1 eV too narrow, and can close."], "values": {"r²SCAN_gap_without_the_coupling_eV": 1.03, "r²SCAN_gap_with_the_coupling_eV": 1.02, "valence_top_at": "near k = (0.27, 0.56, 0.17)", "conduction_bottom_at": "near k = (0.52, 0.45, −0.42)", "valence_spin_splitting_meV": 0, "valence_spin_splitting_coefficient_α_eV_Å": 0, "conduction_spin_splitting_meV": 0, "conduction_spin_splitting_coefficient_α_eV_Å": 0}, "structure": {"cell": {"a": 6.552, "b": 11.234, "c": 6.739, "beta": 103.41}, "sites": [["Ag", "4g", 0, 0.1507, 0], ["In", "4h", 0, 0.3324, 0.5], ["Sn", "2c", 0, 0, 0.5], ["S", "4i", 0.2732, 0, 0.2817], ["S", "8j", 0.2089, 0.1655, 0.7274]], "relaxed_in": "r²SCAN", "starting_structure": "a calculated one from the Alexandria database"}, "ground_state": {"method": "r²SCAN", "program": "dft", "energy_above_hull_meV_per_atom": 36, "magnetic_order": "none"}, "notes_on_the_results": {"notes": ["Without the coupling, neither edge is a threefold level that lies clear of the other bands, so no split-off energy is given."]}, "run_times": {"this_property": ["r²SCAN+SOC single point with band energies (11 atoms, 36 k-points, with a search for the band edges over many further k-points): 22 s on 16 vCPUs (AMD EPYC)."]}}